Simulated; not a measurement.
{"formula": "Nb2OsPtSn2", "space_group": "I-42d", "property": "electric field gradients and quadrupole couplings", "method": {"name": "r²SCAN", "program": "dft", "known_error": "These runs use's own PAW data, which differ from the ground state's."}, "notes": ["The gradients are for atoms at rest. Vzz is the tensor's principal value of largest size. A coupling is the size of eQVzz/h, for the isotope's tabulated quadrupole moment Q (Stone, IAEA, INDC(NDS)-0833, 2021).", "Spin–orbit coupling is left out, which can move the gradients at and beside Os, Pt and Sn. In our tests it moved some heavy elements' by next to nothing, and Bi's in Bi₂Se₃ by over half.", "We haven't compared a gradient at Os with measurement, so the known error doesn't cover it.", "The remaining notes are on the crystal's structure and ground state.", "In an intermetallic compound, boride, carbide or silicide of a transition metal, the gap in r²SCAN can be too wide as well as too narrow."], "caution": "Some of these results are doubtful; see the notes after them.", "values": {"sites": {"Nb": {"Vzz_1e21_V_per_m2": -3.15, "asymmetry": 0.77, "isotope": "93Nb", "quadrupole_coupling_size_MHz": 24.4, "highest_NQR_line_MHz": 3.86}, "Os": {"Vzz_1e21_V_per_m2": 2.42, "asymmetry": 0.0, "Vzz_axis": "along c", "isotope": "189Os", "quadrupole_coupling_size_MHz": 50.3, "highest_NQR_line_MHz": 25.2}, "Pt": {"Vzz_1e21_V_per_m2": null}, "Sn": {"Vzz_1e21_V_per_m2": -4.15, "asymmetry": 0.82}}}, "structure": {"cell": {"a": 6.234, "c": 12.439}, "sites": [["Nb", "8d", 0.2405, 0.25, 0.125], ["Os", "4a", 0, 0, 0], ["Pt", "4b", 0, 0, 0.5], ["Sn", "8d", 0.7499, 0.25, 0.125]], "relaxed_in": "r²SCAN", "starting_structure": "a calculated one from the Open Quantum Materials Database"}, "ground_state": {"method": "r²SCAN", "program": "dft", "energy_above_hull_meV_per_atom": 0, "magnetic_order": "none"}, "notes_on_the_results": {"notes": ["In 10²¹ V/m², Vzz comes out as −2.46 (asymmetry 0.00) at Pt. That isn't given as a value, since it's what is left of large parts that cancel, on which our codes have disagreed.", "By Löwdin's projections in the DFT code, Os's d orbitals hold 7.13 electrons, and dxy + dx²−y² − (dxz + dyz)/2 − dz² is +0.03, with z along the axis of Vzz. These counts move charge from anions to cations, so they compare only between sites with like neighbours, and to about 0.03 electron. A positive imbalance makes Vzz more positive, but uneven p orbitals, which aren't counted, often outweigh it.", "Where the asymmetry is near 1, Vzz's sign and axis say little."]}, "run_times": {"this_property": ["r²SCAN single point with electric field gradients (12 atoms, 147 k-points): 55 s on 4 vCPUs (Intel Xeon).", "r²SCAN single point (12 atoms, 147 k-points): 31 s on 4 vCPUs (Intel Xeon).", "Together these used 5.7 vCPU-minutes."]}}